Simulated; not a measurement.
{"material": "amorphous La₀.₇Y₀.₃O₁.₂₉N₀.₁₄ on SiGe₃", "family": "amorphous insulators on silicon, germanium and other cubic channels", "design": {"channel": "SiGe3", "host": "La", "guest": "Y", "share": 0.3, "nitrogen": 0.1}, "what": "one periodic stack of amorphous La₀.₇Y₀.₃O₁.₂₉N₀.₁₄ and SiGe₃(001), with two interfaces", "formula": "La32Y14Ge64N8O73Si24", "method": "A stack is periodic, with two abrupt interfaces on SiGe₃(001), and has no native oxide, interlayer, hydrogen or fixed charge. The insulator has just enough extra anions to take the electrons of the faces' cut bonds. The channel is an unstrained, ordered cell of eight atoms, and not a random alloy. The insulator was melted and quenched between the faces by the learned potential PET-MAD, with every mass set to 25 u, under restraints that keep the channel whole, its back bonds free of anions, the anions apart and the film unpolarised. Then r²SCAN relaxed it for up to about eight steps at one k-point, with the channel's inner planes held, and lined up the two sides by the potentials at their atoms. The insulator's edges are medians over 6 cells of the glass alone, which PET-MAD quenched and r²SCAN relaxed. They are from PBE0 with 1/ε∞ of exact exchange, in one snapshot of PET-MAD's zero-point and 300 K vibrations. The channel's edges are HSE06's at r²SCAN's lattice, with the valence edge raised as spin–orbit coupling raises r²SCAN's. The code is our DFT code, but for the channel's lattice and spin–orbit shift and the glass's ε∞, which are VASP's.", "check_against_measurements": {"summary": "This method failed its check, against internal photoemission from one group on 12 channels and photoemission from seven groups on silicon. Between channels, a change in the insulator's conduction edge over the channel's valence edge was 0.68 eV off (root mean square), where 0.5 was allowed and predicting no change gives 0.70. A change of insulator was 0.69 eV off for electrons, against 0.64, and 0.87 for holes, against 0.92. Without silica, both were about twice as far off as predicting no change. Against internal photoemission, the conduction edges of insulators other than silica lay 0.5 eV too low on silicon, on average, and 0.5 eV too high on germanium. Barriers for holes were 0.7 eV too high on average, and Al₂O₃'s and HfO₂'s on silicon 0.9 to 2.3 eV too high. Nine of the alloy channels weren't compared, SiGe among them. The channel's gap, which the barrier for electrons subtracts, is unchecked, as are the density, the permittivity and the bonds.", "properties": {}}, "caveats": ["The potential feels no long-range field, and it sets where the ions near the interface end up, and so the interface's dipole. Melting eight pairs again in r²SCAN moved their mean barriers by up to 0.7 eV, and the standard errors leave that out.", "A stack has a gap if r²SCAN gives it over 0.3 eV at its one k-point. The others are averaged in, and the mean is unsound if they are the majority.", "By our own rule, a cell is partly crystallised if its cations' strongest Bragg peak is over half a perfect crystal's. Glassy ones have 0.15 to 0.4 of it, and some lie between.", "The hybrid's gaps of these glasses can miss those of real films by about 2 eV either way. Silica's is 9.9 eV against a measured 8.9 (Afanas'ev and Stesmans, 2000)."], "this_stack": {"electron_barrier_ev": 2.187, "hole_barrier_ev": 0.64, "r2scan_gap_at_one_k_point_ev": 0.475}, "mean_of_all_stacks": {"electron_barrier_ev": 1.809, "hole_barrier_ev": 1.017, "percent_with_a_gap": 50.0}, "partly_crystallised": false, "strongest_bragg_peak_of_the_cations": 0.383, "mean_atom_of_the_channel_faces": {"bonds_to_insulator_anions": 1.875, "bonds_to_insulator_cations": 0.0, "bonds_along_the_face": 0.0, "share_with_under_four_bonds": 0.125}, "largest_force_left_ev_angstrom": 0.371, "quench_ps": 13.8, "structure_from_learned_potential": {"lattice_angstrom": [[11.229, 0.0, 0.0], [0.0, 11.229, 0.0], [0.0, 0.0, 33.148]], "sites_fractional": [["Ge", 0.0219, 0.036, 0.4227], ["Ge", 0.223, 0.2397, 0.4316], ["Ge", 0.9792, 0.4762, 0.4266], ["Ge", 0.2622, 0.7841, 0.4165], ["Ge", 0.4789, 0.9752, 0.4273], ["Ge", 0.7548, 0.2725, 0.4344], ["Ge", 0.52, 0.5175, 0.4239], ["Ge", 0.7298, 0.7468, 0.4221], ["Ge", 0.3752, 0.135, 0.3872], ["Ge", 0.3711, 0.6245, 0.3807], ["Ge", 0.8668, 0.1385, 0.3841], ["Ge", 0.8764, 0.6253, 0.3828], ["Si", 0.1227, 0.3739, 0.3835], ["Si", 0.1229, 0.8937, 0.3773], ["Si", 0.6339, 0.3776, 0.3834], ["Si", 0.6209, 0.8835, 0.3798], ["Si", 0.2557, 0.0097, 0.3397], ["Si", 0.2459, 0.4966, 0.3407], ["Si", 0.7513, 0.0044, 0.3407], ["Si", 0.7504, 0.5011, 0.3402], ["Ge", 0.9991, 0.2527, 0.3399], ["Ge", 0.0026, 0.7545, 0.3396], ["Ge", 0.5038, 0.254, 0.342], ["Ge", 0.5014, 0.7508, 0.3388], ["Ge", 0.1264, 0.1236, 0.2964], ["Ge", 0.3736, 0.3764, 0.2964], ["Ge", 0.1264, 0.6236, 0.2964], ["Ge", 0.3736, 0.8764, 0.2964], ["Ge", 0.6264, 0.1236, 0.2964], ["Ge", 0.8736, 0.3764, 0.2964], ["Ge", 0.6264, 0.6236, 0.2964], ["Ge", 0.8736, 0.8764, 0.2964], ["Ge", 0.0014, 0.9986, 0.2531], ["Ge", 0.2486, 0.2514, 0.2531], ["Ge", 0.0014, 0.4986, 0.2531], ["Ge", 0.2486, 0.7514, 0.2531], ["Ge", 0.5014, 0.9986, 0.2531], ["Ge", 0.7486, 0.2514, 0.2531], ["Ge", 0.5014, 0.4986, 0.2531], ["Ge", 0.7486, 0.7514, 0.2531], ["Ge", 0.3736, 0.1236, 0.2108], ["Ge", 0.3736, 0.6236, 0.2108], ["Ge", 0.8736, 0.1236, 0.2108], ["Ge", 0.8736, 0.6236, 0.2108], ["Si", 0.1264, 0.3764, 0.2108], ["Si", 0.1264, 0.8764, 0.2108], ["Si", 0.6264, 0.3764, 0.2108], ["Si", 0.6264, 0.8764, 0.2108], ["Si", 0.2486, 0.9986, 0.1694], ["Si", 0.2486, 0.4986, 0.1694], ["Si", 0.7486, 0.9986, 0.1694], ["Si", 0.7486, 0.4986, 0.1694], ["Ge", 0.0014, 0.2514, 0.1694], ["Ge", 0.0014, 0.7514, 0.1694], ["Ge", 0.5014, 0.2514, 0.1694], ["Ge", 0.5014, 0.7514, 0.1694], ["Ge", 0.1264, 0.1236, 0.127], ["Ge", 0.3736, 0.3764, 0.127], ["Ge", 0.1264, 0.6236, 0.127], ["Ge", 0.3736, 0.8764, 0.127], ["Ge", 0.6264, 0.1236, 0.127], ["Ge", 0.8736, 0.3764, 0.127], ["Ge", 0.6264, 0.6236, 0.127], ["Ge", 0.8736, 0.8764, 0.127], ["Ge", 0.002, 0.0003, 0.084], ["Ge", 0.2486, 0.253, 0.0852], ["Ge", 0.0006, 0.5037, 0.0841], ["Ge", 0.2522, 0.7473, 0.084], ["Ge", 0.5077, 0.9941, 0.0836], ["Ge", 0.7494, 0.2479, 0.0823], ["Ge", 0.5046, 0.4956, 0.081], ["Ge", 0.7491, 0.7494, 0.0818], ["Ge", 0.3685, 0.1173, 0.0462], ["Ge", 0.3728, 0.6204, 0.0395], ["Ge", 0.8753, 0.1192, 0.0401], ["Ge", 0.8781, 0.625, 0.039], ["Si", 0.1363, 0.3881, 0.0447], ["Si", 0.1278, 0.8744, 0.0444], ["Si", 0.6287, 0.3683, 0.0374], ["Si", 0.6367, 0.8804, 0.0378], ["Si", 0.2645, 0.9807, 0.0043], ["Si", 0.2468, 0.5005, 0.9963], ["Si", 0.7789, 0.9823, 0.9938], ["Si", 0.7783, 0.4718, 0.9981], ["Ge", 0.0015, 0.2703, 0.007], ["Ge", 0.0011, 0.7707, 0.9983], ["Ge", 0.4973, 0.222, 0.0007], ["Ge", 0.4868, 0.7678, 0.9988], ["O", 0.2659, 0.8413, 0.9058], ["N", 0.3597, 0.8771, 0.4481], ["O", 0.2568, 0.3157, 0.6046], ["O", 0.9345, 0.9664, 0.4607], ["La", 0.1781, 0.7294, 0.5627], ["O", 0.8835, 0.3727, 0.9872], ["N", 0.7011, 0.2307, 0.4829], ["O", 0.404, 0.7757, 0.6714], ["La", 0.9872, 0.1325, 0.811], ["O", 0.5476, 0.9796, 0.4763], ["O", 0.7831, 0.7612, 0.8891], ["O", 0.9843, 0.6837, 0.5369], ["O", 0.8795, 0.8817, 0.9865], ["O", 0.5922, 0.7926, 0.5523], ["La", 0.7201, 0.0625, 0.8808], ["Y", 0.2096, 0.3385, 0.7402], ["Y", 0.2472, 0.0005, 0.4952], ["La", 0.6386, 0.4086, 0.5227], ["La", 0.8606, 0.3592, 0.7346], ["La", 0.5737, 0.3794, 0.92], ["La", 0.0151, 0.0151, 0.5737], ["O", 0.0261, 0.7854, 0.8782], ["La", 0.3026, 0.6533, 0.9192], ["O", 0.0334, 0.5263, 0.4736], ["La", 0.1015, 0.9787, 0.8984], ["O", 0.7734, 0.5433, 0.529], ["O", 0.9238, 0.3361, 0.8062], ["O", 0.6584, 0.7491, 0.8171], ["Y", 0.1856, 0.2914, 0.5432], ["O", 0.2908, 0.7648, 0.7653], ["Y", 0.6844, 0.6297, 0.7467], ["O", 0.6137, 0.4364, 0.5918], ["O", 0.5545, 0.9341, 0.8854], ["La", 0.5298, 0.3456, 0.7238], ["N", 0.927, 0.4932, 0.8781], ["La", 0.5104, 0.7557, 0.4939], ["O", 0.0525, 0.9025, 0.7095], ["O", 0.0729, 0.2456, 0.9606], ["O", 0.8484, 0.6111, 0.788], ["La", 0.4121, 0.4987, 0.8267], ["O", 0.5832, 0.5288, 0.871], ["O", 0.1162, 0.0694, 0.6325], ["La", 0.433, 0.4091, 0.6263], ["O", 0.0323, 0.7785, 0.7896], ["O", 0.5665, 0.5253, 0.685], ["La", 0.9871, 0.7651, 0.4756], ["O", 0.3778, 0.3233, 0.7816], ["O", 0.8336, 0.5879, 0.7024], ["N", 0.5893, 0.9554, 0.6459], ["O", 0.936, 0.105, 0.8842], ["O", 0.5836, 0.1323, 0.7147], ["O", 0.1343, 0.1581, 0.7569], ["Y", 0.8604, 0.7847, 0.8261], ["La", 0.6953, 0.0393, 0.7683], ["O", 0.2622, 0.3155, 0.4776], ["La", 0.3177, 0.1007, 0.6192], ["O", 0.7588, 0.7935, 0.473], ["O", 0.8336, 0.9435, 0.549], ["O", 0.7334, 0.3285, 0.679], ["La", 0.7623, 0.4561, 0.8331], ["La", 0.9287, 0.2999, 0.9105], ["O", 0.2356, 0.1024, 0.5501], ["O", 0.224, 0.0398, 0.9625], ["O", 0.4935, 0.7322, 0.9463], ["N", 0.4804, 0.1869, 0.95], ["La", 0.2116, 0.9626, 0.7561], ["Y", 0.4088, 0.9744, 0.9239], ["O", 0.6109, 0.1373, 0.8236], ["O", 0.1687, 0.5, 0.5468], ["La", 0.0179, 0.6536, 0.7377], ["O", 0.7293, 0.5224, 0.9562], ["La", 0.4124, 0.1522, 0.8243], ["O", 0.414, 0.7144, 0.8478], ["La", 0.7908, 0.7381, 0.5626], ["La", 0.3609, 0.6149, 0.7108], ["O", 0.8663, 0.1495, 0.7486], ["La", 0.2581, 0.5334, 0.4829], ["Y", 0.4824, 0.9479, 0.7025], ["O", 0.3437, 0.6814, 0.5229], ["O", 0.1524, 0.6305, 0.6761], ["Y", 0.5049, 0.8102, 0.6133], ["O", 0.1754, 0.7068, 0.4528], ["O", 0.0432, 0.8382, 0.6046], ["O", 0.8279, 0.9796, 0.8201], ["O", 0.0039, 0.2908, 0.5527], ["O", 0.7018, 0.7087, 0.6262], ["O", 0.2243, 0.5617, 0.8611], ["O", 0.3118, 0.0925, 0.8853], ["La", 0.2645, 0.2629, 0.92], ["O", 0.4273, 0.9838, 0.7759], ["O", 0.9235, 0.5042, 0.6099], ["Y", 0.0737, 0.4487, 0.8351], ["O", 0.6134, 0.6442, 0.4369], ["O", 0.4823, 0.4961, 0.4762], ["O", 0.4907, 0.6017, 0.7681], ["O", 0.0448, 0.3334, 0.6953], ["O", 0.3763, 0.8904, 0.991], ["O", 0.318, 0.8758, 0.5988], ["Y", 0.4842, 0.7939, 0.7902], ["La", 0.099, 0.4462, 0.6409], ["N", 0.643, 0.838, 0.7323], ["N", 0.3344, 0.4067, 0.6935], ["Y", 0.595, 0.7365, 0.8804], ["O", 0.7272, 0.2902, 0.8892], ["O", 0.12, 0.8861, 0.5197], ["O", 0.2964, 0.0064, 0.69], ["O", 0.4147, 0.3366, 0.8748], ["O", 0.8358, 0.0485, 0.6593], ["O", 0.3379, 0.4346, 0.9653], ["Y", 0.7367, 0.5109, 0.6447], ["La", 0.9179, 0.6528, 0.9203], ["O", 0.114, 0.2917, 0.8705], ["La", 0.1912, 0.7642, 0.8318], ["La", 0.7661, 0.8543, 0.671], ["La", 0.0068, 0.1062, 0.6911], ["O", 0.4882, 0.2229, 0.6342], ["O", 0.1611, 0.5868, 0.9703], ["Y", 0.6632, 0.1484, 0.6546], ["Y", 0.9587, 0.48, 0.5412], ["La", 0.1839, 0.8443, 0.6573], ["O", 0.8656, 0.3842, 0.4469], ["La", 0.7485, 0.02, 0.4923], ["N", 0.1373, 0.1141, 0.4521], ["O", 0.133, 0.4968, 0.7708], ["O", 0.1454, 0.9849, 0.829], ["O", 0.682, 0.4237, 0.7663], ["O", 0.7299, 0.0466, 0.955]]}, "structure_after_r2scan": {"lattice_angstrom": [[11.229, 0.0, 0.0], [0.0, 11.229, 0.0], [0.0, 0.0, 33.148]], "sites_fractional": [["Ge", 0.0186, 0.028, 0.4193], ["Ge", 0.2179, 0.2314, 0.4292], ["Ge", 0.9752, 0.4715, 0.423], ["Ge", 0.2578, 0.7769, 0.4136], ["Ge", 0.4738, 0.9679, 0.4247], ["Ge", 0.7507, 0.2667, 0.431], ["Ge", 0.5151, 0.5151, 0.4195], ["Ge", 0.7254, 0.7421, 0.4186], ["Ge", 0.374, 0.1316, 0.3868], ["Ge", 0.3677, 0.6217, 0.3781], ["Ge", 0.8648, 0.1333, 0.3826], ["Ge", 0.8739, 0.6233, 0.3813], ["Si", 0.1208, 0.3696, 0.3818], ["Si", 0.1229, 0.8898, 0.375], ["Si", 0.6314, 0.3749, 0.3817], ["Si", 0.6186, 0.8812, 0.3779], ["Si", 0.2555, 0.0087, 0.3386], ["Si", 0.2436, 0.4935, 0.339], ["Si", 0.7499, 0.0017, 0.3392], ["Si", 0.7485, 0.4994, 0.3389], ["Ge", 0.9963, 0.2499, 0.3386], ["Ge", 0.0011, 0.752, 0.3385], ["Ge", 0.5014, 0.2514, 0.3408], ["Ge", 0.5001, 0.7484, 0.3374], ["Ge", 0.1264, 0.1236, 0.2964], ["Ge", 0.3736, 0.3764, 0.2964], ["Ge", 0.1264, 0.6236, 0.2964], ["Ge", 0.3736, 0.8764, 0.2964], ["Ge", 0.6264, 0.1236, 0.2964], ["Ge", 0.8736, 0.3764, 0.2964], ["Ge", 0.6264, 0.6236, 0.2964], ["Ge", 0.8736, 0.8764, 0.2964], ["Ge", 0.0014, 0.9986, 0.2531], ["Ge", 0.2486, 0.2514, 0.2531], ["Ge", 0.0014, 0.4986, 0.2531], ["Ge", 0.2486, 0.7514, 0.2531], ["Ge", 0.5014, 0.9986, 0.2531], ["Ge", 0.7486, 0.2514, 0.2531], ["Ge", 0.5014, 0.4986, 0.2531], ["Ge", 0.7486, 0.7514, 0.2531], ["Ge", 0.3736, 0.1236, 0.2108], ["Ge", 0.3736, 0.6236, 0.2108], ["Ge", 0.8736, 0.1236, 0.2108], ["Ge", 0.8736, 0.6236, 0.2108], ["Si", 0.1264, 0.3764, 0.2108], ["Si", 0.1264, 0.8764, 0.2108], ["Si", 0.6264, 0.3764, 0.2108], ["Si", 0.6264, 0.8764, 0.2108], ["Si", 0.2486, 0.9986, 0.1694], ["Si", 0.2486, 0.4986, 0.1694], ["Si", 0.7486, 0.9986, 0.1694], ["Si", 0.7486, 0.4986, 0.1694], ["Ge", 0.0014, 0.2514, 0.1694], ["Ge", 0.0014, 0.7514, 0.1694], ["Ge", 0.5014, 0.2514, 0.1694], ["Ge", 0.5014, 0.7514, 0.1694], ["Ge", 0.1264, 0.1236, 0.127], ["Ge", 0.3736, 0.3764, 0.127], ["Ge", 0.1264, 0.6236, 0.127], ["Ge", 0.3736, 0.8764, 0.127], ["Ge", 0.6264, 0.1236, 0.127], ["Ge", 0.8736, 0.3764, 0.127], ["Ge", 0.6264, 0.6236, 0.127], ["Ge", 0.8736, 0.8764, 0.127], ["Ge", 0.0005, 0.0002, 0.0842], ["Ge", 0.2478, 0.2543, 0.0849], ["Ge", 0.0013, 0.5005, 0.085], ["Ge", 0.2543, 0.7445, 0.0843], ["Ge", 0.5079, 0.9934, 0.0831], ["Ge", 0.7503, 0.2447, 0.082], ["Ge", 0.5021, 0.4957, 0.0807], ["Ge", 0.7457, 0.7519, 0.0821], ["Ge", 0.3658, 0.1162, 0.0458], ["Ge", 0.3671, 0.6166, 0.0379], ["Ge", 0.8761, 0.1146, 0.0385], ["Ge", 0.861, 0.6048, 0.041], ["Si", 0.1305, 0.3857, 0.0435], ["Si", 0.1355, 0.8776, 0.0449], ["Si", 0.6242, 0.3637, 0.0376], ["Si", 0.6345, 0.8765, 0.0357], ["Si", 0.2677, 0.9808, 0.0019], ["Si", 0.2231, 0.5126, 0.9953], ["Si", 0.7854, 0.9716, 0.9929], ["Si", 0.7688, 0.4578, 0.9954], ["Ge", 0.9994, 0.2661, 0.0056], ["Ge", 0.9789, 0.7669, 0.0159], ["Ge", 0.4993, 0.2137, 0.9999], ["Ge", 0.4826, 0.7614, 0.9976], ["O", 0.2607, 0.8288, 0.9052], ["N", 0.3559, 0.8684, 0.445], ["O", 0.2457, 0.3062, 0.6032], ["O", 0.9259, 0.9566, 0.4551], ["La", 0.1705, 0.7179, 0.5596], ["O", 0.8791, 0.3661, 0.9854], ["N", 0.6983, 0.2252, 0.4796], ["O", 0.3921, 0.7563, 0.6681], ["La", 0.9775, 0.1214, 0.807], ["O", 0.5429, 0.9741, 0.4732], ["O", 0.7824, 0.6892, 0.8792], ["O", 0.9771, 0.6695, 0.534], ["O", 0.8882, 0.863, 0.9857], ["O", 0.5853, 0.7777, 0.5496], ["La", 0.7138, 0.0581, 0.8772], ["Y", 0.199, 0.3238, 0.7374], ["Y", 0.2442, 0.9901, 0.4929], ["La", 0.6258, 0.4006, 0.5206], ["La", 0.8491, 0.3426, 0.7328], ["La", 0.5739, 0.3732, 0.9159], ["La", 0.0103, 0.0053, 0.5707], ["O", 0.0154, 0.7833, 0.8767], ["La", 0.3032, 0.6394, 0.9156], ["O", 0.0256, 0.5197, 0.4704], ["La", 0.1028, 0.976, 0.8938], ["O", 0.7652, 0.5311, 0.5246], ["O", 0.922, 0.3274, 0.8047], ["O", 0.6486, 0.775, 0.8173], ["Y", 0.1808, 0.282, 0.5414], ["O", 0.2819, 0.749, 0.7633], ["Y", 0.6723, 0.6097, 0.7401], ["O", 0.6021, 0.4256, 0.5895], ["O", 0.5644, 0.918, 0.8907], ["La", 0.5223, 0.3272, 0.7233], ["N", 0.9419, 0.4795, 0.8777], ["La", 0.5051, 0.7462, 0.4911], ["O", 0.0412, 0.8824, 0.7059], ["O", 0.0711, 0.2398, 0.9596], ["O", 0.8331, 0.6091, 0.7843], ["La", 0.4087, 0.4832, 0.8238], ["O", 0.5776, 0.518, 0.8663], ["O", 0.1064, 0.0584, 0.6294], ["La", 0.4237, 0.3943, 0.6266], ["O", 0.0243, 0.7681, 0.7872], ["O", 0.5621, 0.5118, 0.6847], ["La", 0.9787, 0.7566, 0.4738], ["O", 0.3653, 0.3093, 0.7802], ["O", 0.8279, 0.5664, 0.6988], ["N", 0.5776, 0.9397, 0.6428], ["O", 0.9315, 0.0954, 0.8809], ["O", 0.5742, 0.113, 0.7128], ["O", 0.1263, 0.142, 0.7541], ["Y", 0.8546, 0.7768, 0.8237], ["La", 0.6818, 0.0155, 0.7672], ["O", 0.258, 0.3056, 0.475], ["La", 0.31, 0.0867, 0.6174], ["O", 0.754, 0.7864, 0.469], ["O", 0.83, 0.9306, 0.5445], ["O", 0.7215, 0.3124, 0.6766], ["La", 0.767, 0.4647, 0.8318], ["La", 0.9276, 0.2851, 0.9079], ["O", 0.2317, 0.0929, 0.547], ["O", 0.2241, 0.0357, 0.9603], ["O", 0.4887, 0.7231, 0.9456], ["N", 0.4812, 0.1838, 0.9491], ["La", 0.1999, 0.9449, 0.7527], ["Y", 0.406, 0.9579, 0.9218], ["O", 0.5925, 0.1157, 0.8217], ["O", 0.1605, 0.4879, 0.5427], ["La", 0.0077, 0.6417, 0.7345], ["O", 0.7237, 0.5124, 0.954], ["La", 0.3938, 0.1336, 0.8203], ["O", 0.4105, 0.7035, 0.8473], ["La", 0.7859, 0.7247, 0.5616], ["La", 0.3499, 0.5993, 0.7098], ["O", 0.8551, 0.1324, 0.7464], ["La", 0.2479, 0.5244, 0.4795], ["Y", 0.4717, 0.9301, 0.6996], ["O", 0.3332, 0.6739, 0.517], ["O", 0.143, 0.6138, 0.6735], ["Y", 0.4962, 0.7927, 0.6107], ["O", 0.164, 0.6958, 0.4465], ["O", 0.034, 0.8245, 0.601], ["O", 0.8224, 0.9719, 0.8187], ["O", 0.9996, 0.2767, 0.549], ["O", 0.6919, 0.6918, 0.6238], ["O", 0.2206, 0.5486, 0.8588], ["O", 0.3134, 0.0786, 0.8837], ["La", 0.2648, 0.2525, 0.9191], ["O", 0.4168, 0.9673, 0.7724], ["O", 0.9119, 0.4888, 0.6053], ["Y", 0.0792, 0.4276, 0.8329], ["O", 0.6076, 0.6413, 0.4321], ["O", 0.4741, 0.4913, 0.4708], ["O", 0.4861, 0.5907, 0.7667], ["O", 0.0349, 0.3173, 0.693], ["O", 0.3787, 0.8903, 0.9901], ["O", 0.3095, 0.8601, 0.5948], ["Y", 0.4759, 0.7815, 0.7882], ["La", 0.0855, 0.4316, 0.6385], ["N", 0.633, 0.8212, 0.7281], ["N", 0.3287, 0.39, 0.6926], ["Y", 0.5927, 0.7247, 0.8781], ["O", 0.7257, 0.2816, 0.8862], ["O", 0.1138, 0.8765, 0.5152], ["O", 0.2859, 0.9892, 0.6863], ["O", 0.4075, 0.331, 0.8749], ["O", 0.8269, 0.0344, 0.6544], ["O", 0.3016, 0.4473, 0.9605], ["Y", 0.7276, 0.4932, 0.6415], ["La", 0.9308, 0.6353, 0.9184], ["O", 0.1172, 0.2698, 0.8682], ["La", 0.1816, 0.7479, 0.8292], ["La", 0.7558, 0.8402, 0.6684], ["La", 0.9951, 0.0902, 0.688], ["O", 0.4797, 0.2072, 0.6316], ["O", 0.1356, 0.6088, 0.973], ["Y", 0.6527, 0.1319, 0.6526], ["Y", 0.9505, 0.4664, 0.5378], ["La", 0.1746, 0.8276, 0.6541], ["O", 0.869, 0.3704, 0.4417], ["La", 0.7447, 0.0126, 0.4896], ["N", 0.1348, 0.1034, 0.4487], ["O", 0.1274, 0.4859, 0.7678], ["O", 0.1481, 0.9723, 0.8258], ["O", 0.6743, 0.4117, 0.7661], ["O", 0.7477, 0.0304, 0.9521]]}, "definitions": "The barrier for holes is the channel's valence edge less the insulator's, and that for electrons is the insulator's conduction edge less the channel's. By our own rule, the glass's valence edge passes over one filled level for every 20 anions, which in oxides usually puts it 0.2 to 0.7 eV under the highest, and with nitrogen can put it further. Its conduction edge passes over up to as many empty levels that are spread over fewer than ten atoms.", "run_times": ["r²SCAN and HSE06 on the channel's crystal in our DFT code (8 atoms): 227 s on 16 vCPUs (AMD EPYC).", "melt, quench and vibrations of the glass with PET-MAD, 6 runs (97 atoms): 717 to 2,381 s each on 4 vCPUs (AMD EPYC, Intel Xeon).", "r²SCAN relaxation of the glass in our DFT code, 6 runs (97 atoms): 294 to 892 s each on 16 vCPUs (AMD EPYC, Intel Xeon).", "levels of the glass in our DFT code, once with HSE06 and twice with dielectric-dependent PBE0, 6 runs (97 atoms): 298 to 905 s each on 16 vCPUs (AMD EPYC, Intel Xeon).", "melt and quench of the insulator on the channel with PET-MAD, 10 runs (215 atoms): 1,024 to 1,356 s each on 16 vCPUs (AMD EPYC).", "r²SCAN relaxation of the stack in our DFT code, 10 runs (215 atoms): 287 to 851 s each on 16 vCPUs (AMD EPYC, Intel Xeon)."]}